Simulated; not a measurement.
{"property": "adsorption energy", "adsorbate": "SiMe3Cl", "adsorbate_name": "chlorotrimethylsilane", "adsorbate_formula": "C3H9ClSi", "surface": "bare C54-TiSi₂(001)", "series": ["Adsorption of trimethylsilyl compounds, Me3SiX, on bare C54-TiSi₂(001), changing the group X", "Adsorption of the methylchlorosilanes on bare C54-TiSi₂(001), changing the number of Cl", "Adsorption of SiMe3Cl on bare silicides and aluminides, changing the compound"], "definition": "The energy of the slab with one adsorbate, less those of the relaxed clean slab and the free adsorbate, so that a negative one means binding. It has no zero-point, thermal or spin–orbit term.", "method": "Plane-wave PAW DFT, with a dipole correction and Gaussian smearing of 0.2 eV, extrapolated to none. r²SCAN+rVV10 relaxed the slabs at a cutoff of 570 eV with a shifted 2×2 mesh, and their energies are single points with a Γ-centred 3×3 mesh. rev-vdW-DF2, vdW-DF2 and optB88-vdW each relaxed the lowest structure and its references again, with no search of its own (so a looser form may be lower in it) and with the slab scaled to its own lattice, at 510 eV (570 for vdW-DF2 and optB88-vdW). The free adsorbate is in a box, at Γ with 0.01 eV of smearing, relaxed from a conformer that the learned potential OrbMol chose. The DFT code's cutoffs are the middle of a smooth edge, and its single points have its search for lower electronic states. The slab's runs have no spin.", "slab": "The slab was cut from the bulk crystal, with 4 atomic layers. The lowest 2 are held at the bulk's places. Its cell has 32 Ti and 64 Si, and one adsorbate on one side, which is 0.64 per nm².", "search": "The learned potential PET-MAD with D3 and another learned potential proposed poses from 240 starts and 48 further moves. DFT took a few steps in 13 trials, and went on to relax 8. The search was for the whole molecule, and didn't look for its reactions, whose products may lie much lower. Starts were put in contact, so a barrier may lie between the gas and a structure here.", "known_errors": "This sort of face wasn't checked against measurements. On others r²SCAN+rVV10 mostly bound small adsorbates too strongly, with mean errors of 23% for atoms, radicals and CO on bare metals, 31% for other molecules there and 41% on bare conducting compounds. Against the RPA on its own structures, on Cu, Ru, Mo and TiN, r²SCAN+rVV10 bound molecules more strongly by 0.42 eV on average (44%, in 38 cases), and atoms and radicals by 0.45 eV (12%, in 17). rev-vdW-DF2 did so by 21% and 13%. In 70 random cases, two searches that were at least as thorough as this one differed by over 0.05 eV in five (by up to 1.2 eV, or about 50%), and in a sixth only one of them found a minimum with the molecule whole. So a lower structure is missed in a few per cent or more. In 25 cases, 1.3 to 2 times the area moved the energy by 0.02 eV on average (1%), and 0.19 at most. On ten metallic faces two more held layers moved CO's and O's energies by 0.06 eV on average (2%), and by 0.13 at most.", "notes": ["This four-layer slab takes a slight (2×1) distortion, which is calculated and not a measured one.", "The energies here count from a higher, metastable form."], "adsorption_energy_eV": {"r²SCAN+rVV10": -0.84, "rev-vdW-DF2": -0.8, "vdW-DF2": null, "optB88-vdW": null}, "why_null": {"vdW-DF2": "The slab doesn't keep its form in that functional, where atoms of the clean one moved by up to 1.0 Å.", "optB88-vdW": "The slab doesn't keep its form in that functional, where atoms of the clean one moved by up to 1.1 Å."}, "agreement": "The 2 functionals agree on the sign. They span 0.04 eV, or 5% of r²SCAN+rVV10's value.", "lower_product_from_another_start": {"about": "So in r²SCAN+rVV10 the whole adsorbate is at best metastable. The barrier to this wasn't calculated and may be high, and other products may lie lower.", "binding": "It is split into C3H9Si (bonded to the surface's Si and Ti) and Cl (bonded to the surface's Ti). Within the adsorbate 1 Si–Cl bond opened.", "energy_from_the_same_zero_eV": {"r²SCAN+rVV10": -1.8, "rev-vdW-DF2": -1.78, "vdW-DF2": null, "optB88-vdW": null}, "why_null": {"vdW-DF2": "The slab doesn't keep its form in that functional, where atoms of the clean one moved by up to 1.0 Å.", "optB88-vdW": "The slab doesn't keep its form in that functional, where atoms of the clean one moved by up to 1.1 Å."}}, "log10_of_the_desorption_rate_per_s": {"about": "Only an estimate, which takes the binding energy for the barrier. Its prefactor of 1e16 per second is assumed, and could be off by two or three powers of ten. Each 0.1 eV of error in the energy is about another, and r²SCAN+rVV10 mostly binds too strongly, so the true rate is probably higher, and may lie outside the range. A reaction may come first.", "150 °C": {"r²SCAN+rVV10": 6, "range_over_the_functionals": [6, 6]}, "300 °C": {"r²SCAN+rVV10": 9, "range_over_the_functionals": [9, 9]}}, "in_r²SCAN+rVV10": {"geometry": {"about": "A bond here is a distance within 0.4 Å of the sum of two covalent radii, or 0.3 Å with H.", "binding": "Its Cl is bonded to 1 Ti of the surface.", "bonds_to_the_surface": {"adsorbate Cl (which had bonds to 1 Si) to surface Ti": {"ang": [2.66], "bond_index_ICOBI": [0.24]}}, "height_of_its_lowest_Cl_over_the_outermost_Si_and_Ti_ang": 2.7, "its_most_changed_bonds_free_and_adsorbed_ang": {"Si–Cl": [[2.081, 2.137]]}, "largest_move_in_the_slab_but_for_H_ang": {"Ti": 0.09}, "shortest_distance_to_its_periodic_images_ang": 8.43}, "parts_of_the_energy_eV": {"straining_the_slab": 0.05, "straining_the_adsorbate": 0.08, "joining_the_two_in_those_shapes": -0.97}, "rVV10's_term_within_the_whole_eV": -0.39, "bader_charges_e": {"net_on_the_adsorbate's_atoms": -0.06, "at_its_closest_bonds_before_and_after": {"adsorbate Cl (which had bonds to 1 Si)": [-0.81, -0.81], "surface Ti": [1.23, 1.29]}}, "dipole_of_the_free_adsorbate_debye": 2.26, "work_function_clean_and_covered_eV": [3.84, 3.12], "d_band_centre_of_the_clean_site_from_the_fermi_level_eV": {"Ti": 0.96}, "other_relaxed_structures": [{"binding": "Its Cl is bonded to 1 Ti of the surface.", "closest_bonds": ["adsorbate Cl (which had bonds to 1 Si) to surface Ti, 2.64 Å"], "energy_from_the_same_zero_eV": -0.8}], "structure": {"about": "In Å, from the slab's nearest atom, with z along the outward normal.", "cell_ang": [[12.547, 0.0, 0.0], [-1.763, 12.492, 0.0], [0.0, 0.0, 27.0]], "adsorbate": ["Si 2.67 0.35 3.80", "C 0.99 0.25 3.01", "H 0.24 0.02 3.78", "H 0.70 1.20 2.54", "H 0.97 -0.57 2.28", "C 2.58 1.17 5.46", "H 1.99 0.56 6.15", "H 3.57 1.31 5.90", "H 2.11 2.15 5.39", "C 3.53 -1.30 3.85", "H 4.48 -1.24 4.38", "H 2.89 -2.03 4.36", "H 3.72 -1.65 2.84", "Cl 3.97 1.66 2.72"], "nearest_atoms_of_the_slab": ["Ti 0.00 0.00 0.00", "Ti 4.29 1.62 0.07", "Si 2.68 -0.74 -0.07", "Si 1.61 2.38 -0.06", "Si 0.83 -2.70 0.08", "Ti 3.57 -3.15 -0.02", "Si -0.91 2.44 0.00", "Si 5.20 -0.82 -0.02", "Si 3.46 4.34 0.07", "Si -1.92 -1.92 0.07"]}}, "as_the_other_functionals_relaxed_it": {"rev-vdW-DF2": {"lattice_longer_by_percent": 0.6, "bond_from_its_Cl_to_Ti_ang": 2.65}}, "orbital_levels_from_the_vacuum_eV": {"about": "An empty level within 1.2 eV of the vacuum is left out.", "r²SCAN+rVV10": {"free_adsorbate": {"highest_filled": -7.3}}}, "runs_below": "They are those on the slab with its adsorbate, and any that ran out of memory. The references' had like inputs, and are left out with their warnings. The first steps were stopped after six on purpose, which the DFT code can call a failure.", "run_times": ["relaxations with a learned potential, and not DFT (110 atoms): 18 s on one shared H100.", "search for poses with the learned potential PET-MAD-S 1.6.0 and D3 (110 atoms): 1,112 s on 16 vCPUs (AMD EPYC).", "r²SCAN+rVV10 first steps from several poses in the DFT code, 4 runs (110 atoms): 563 to 1,269 s each on 8 vCPUs (AMD EPYC).", "r²SCAN+rVV10 relaxation, 8 runs (110 atoms): 142 to 1,555 s each on 8 vCPUs (AMD EPYC).", "r²SCAN+rVV10 single point, 6 runs (110 atoms): 256 to 574 s each on 16 vCPUs (AMD EPYC, Intel Xeon).", "rev-vdW-DF2 relaxation, 2 runs (110 atoms): 437 to 911 s each on 8 vCPUs (AMD EPYC, Intel Xeon).", "rev-vdW-DF2 single point, 2 runs (110 atoms): 80 to 81 s each on 16 vCPUs (AMD EPYC).", "vdW-DF2 relaxation, 2 runs (110 atoms): 1,492 to 2,822 s each on 8 vCPUs (AMD EPYC, Intel Xeon).", "vdW-DF2 single point, 2 runs (110 atoms): 108 to 166 s each on 16 vCPUs (AMD EPYC, Intel Xeon).", "optB88-vdW relaxation, 2 runs (110 atoms): 592 to 1,741 s each on 8 vCPUs (Intel Xeon).", "optB88-vdW single point, 2 runs (110 atoms): 98 to 122 s each on 16 vCPUs (AMD EPYC, Intel Xeon)."]}